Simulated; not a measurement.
{"formula": "Au4ZnGa", "space_group": "Cmc2_1", "property": "orbital make-up of the electronic states", "method": {"name": "r²SCAN, with Löwdin's projections of the states", "program": "our DFT code", "known_error": "In our tests on 61 crystals, our DFT code and VASP agreed within 0.05 eV on a centre and 1 point on a share nine times in ten, but another choice of orbitals often changes a share by 10 to 60% of itself, and typically moves a centre by 0.1 eV, or by 0.3 for an early metal's d and 0.7 for a metal's p."}, "notes": ["Our DFT code projects the states on free atoms' orbitals, made orthogonal by Löwdin's method, and our own script averages over energy, so counts and shares are approximate.", "A shell's centre is the mean energy of the middle 80% of its filled states, over all its element's atoms, and its marks are the means around their 10% and 90% points. Its count includes its share of the bonds, so a formally empty shell has one too.", "In our tests against measurement (in arXiv:1505.05245 and arXiv:2007.11150), r²SCAN put the d states of Zn and Cd 1.6 to 3.2 eV too high.", "Energies are from the Fermi level, and states are counted down to −12 eV, or −17 for Zn 3d, Ga 4s and Ga 4p. A shell may have gaps between its marks, so its centre is a mean and needn't be a level. Weight in a distant band can pull a mark far out, and the centre too.", "Densities of states are of both spins, and are converged to about 5%, except beside narrow peaks and in dips. Those at the Fermi level are averaged over about 0.1 eV, so beside a steep edge they take in its tail.", "These states are calculated without spin–orbit coupling, which would split Au 5d."], "caution": "Some of these results are doubtful; see the notes after them.", "structure": {"cell": {"a": 3.232, "b": 18.26, "c": 7.089}, "sites": [["Au", "4a", 0, 0.0418, 0], ["Au", "4a", 0, 0.3065, 0.0961], ["Au", "4a", 0, 0.323, 0.4938], ["Au", "4a", 0, 0.4241, 0.8293], ["Zn", "4a", 0, 0.1911, 0.3003], ["Ga", "4a", 0, 0.438, 0.2073]], "relaxed_in": "r²SCAN", "starting_structure": "a calculated one from the Alexandria database"}, "values": {"filled_shells": {"Au 5d": {"electrons_per_atom": 9.7, "centre_eV": -4.68, "lower_mark_eV": -6.6, "upper_mark_eV": -3.0}, "Zn 3d": {"electrons_per_atom": 10.0, "centre_eV": -7.56, "lower_mark_eV": -7.8, "upper_mark_eV": -6.2}, "Ga 4s": {"electrons_per_atom": 1.4, "centre_eV": -6.66, "lower_mark_eV": -9.7, "upper_mark_eV": -1.2}, "Ga 4p": {"electrons_per_atom": 2.4, "centre_eV": -4.06, "lower_mark_eV": -7.8, "upper_mark_eV": -0.6}}, "states_at_the_fermi_level_per_eV_per_atom": 0.24, "mean_states_per_eV_per_atom_in_ranges_from_the_fermi_level": {"−1.5 to 0 eV": 0.3, "−0.3 to 0 eV": 0.26, "0 to 0.3 eV": 0.25, "0 to 1.5 eV": 0.25}, "shares_at_the_fermi_level_percent": {"Ga 4p": 24, "Au 5d": 18, "Ga 4s": 5, "the rest": 53}, "states_at_the_fermi_level_per_eV_per_atom_of_its_element": {"Au 5d": 0.064, "Zn 3d": 0.006, "Ga 4s": 0.076, "Ga 4p": 0.35}}, "ground_state": {"method": "r²SCAN", "program": "our DFT code", "energy_above_hull_meV_per_atom": 34, "magnetic_order": "none"}, "notes_on_the_results": {"notes": ["Within 1.5 eV of the Fermi level the density of states, per eV and atom and averaged over about 0.1 eV, is highest (0.34) at −1.15 eV. Within 1.5 eV of the Fermi level it is lowest (0.17) at +0.70 eV.", "The rest of the states lies in shells that aren't named, such as most elements' outer s, or in no orbital, as between the atoms. At the Fermi level it is so large that the named shells are a poor description. Most metals' empty p shells aren't projected on, so their neighbours' counts and shares take in part of that weight."]}, "run_times": {"this_property": ["Our DFT code, r²SCAN single point with density of states (12 atoms, 605 k-points, 4,410-point k-mesh for the density of states): 2.7 min on 16 vCPUs (AMD EPYC)."]}}